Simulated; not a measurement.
{"formula": "MgHfCoPt", "space_group": "F-43m", "property": "Bader charges", "method": {"name": "r²SCAN, with Bader's analysis of the density", "program": "our DFT code", "known_error": "In our tests on over 100 crystals, our DFT code's and VASP's mean charges of an element differed by 0.01 e in the median, and by about 0.3 e at most, in perchlorates, where our DFT code's match a calculation with all the electrons."}, "notes": ["A Bader charge is not an oxidation state: in a salt it's usually smaller, and in an alloy it also counts how the atoms share the space.", "Our own script averages the atoms' charges, and gives any maximum of the density on a bond between two like atoms of a non-metal or metalloid to those atoms.", "Electrons between the atoms, as in an electride, count as an atom's unless the density has a maximum there.", "The values leave out spin–orbit coupling.", "The remaining notes are on the crystal's structure and ground state.", "r²SCAN puts the magnetic metals Cr, Fe and Co too low in energy beside many of their compounds, so one that has been made can seem unstable, most of all where that element is among its competing phases.", "r²SCAN can give a metal moments that are too large, or that the real one lacks, and can choose the wrong order."], "values": {"mean_charges_e": {"Mg": 1.6, "Hf": 1.65, "Co": -0.79, "Pt": -2.45}, "mean_basin_volumes_Å3": {"Mg": 5.2, "Hf": 13.3, "Co": 17.5, "Pt": 27.8}}, "structure": {"cell": {"a": 6.345}, "sites": [["Mg", "4a", 0, 0, 0], ["Hf", "4b", 0.5, 0.5, 0.5], ["Co", "4c", 0.25, 0.25, 0.25], ["Pt", "4d", 0.75, 0.75, 0.75]], "relaxed_in": "r²SCAN", "starting_structure": "a calculated one from the Alexandria database"}, "ground_state": {"method": "r²SCAN", "program": "our DFT code", "energy_above_hull_meV_per_atom": 15, "magnetic_order": "antiferromagnetic"}, "run_times": {"this_property": ["Our DFT code, r²SCAN single point with Bader charges (8 atoms, 1,728 k-points, spin-polarised): 44 s on 16 vCPUs (AMD EPYC)."]}}